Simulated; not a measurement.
{"property": "formation energy and charge levels of a defect in a 2D semiconductor or insulator", "host": "monolayer InSe (GaSe type)", "formula": "InSe", "defect": "an adatom of Zr", "symbol": "Zr_ad", "series": ["Adatoms on monolayer InSe, with what is put in changing", "Monolayers with Zr as an adatom, with the host changing"], "method": "Plane-wave PAW DFT in our DFT code, on a free-standing monolayer that repeats only in its plane, with no symmetry and no vibrations. r²SCAN+rVV10 made 128 rough relaxations in a cell of 36 sites at one k-point, from different sites, remade bonds, random moves and net spins, and from the lowest neutral shapes among 120 relaxations in a learned potential. The search had no starts from the learned potential PET-MAD. In 3,051 other cases its starts gave a neutral form over 0.1 eV (4% of a typical gap) below the other first starts' in 1.0%, and such a form of another defect in 2.4%. That test covered only neutral states. r²SCAN+rVV10 relaxed the lowest few at each charge in the main cell of 144 sites at Γ, and HSE06, which has no dispersion here, relaxed the lowest few of those, and each charge's shape at the next. r²SCAN+rVV10 also tried HSE06's lowest. rev-vdW-DF2 relaxed only r²SCAN+rVV10's lowest, or failing that HSE06's. Each of these three functionals has its own lattice, which is held. Forces were brought under 0.025 eV/Å. The charges from −2 to +2 were tried. The screened hybrid is a single point on HSE06's structure. It is r²SCAN with a share of exact exchange that follows the sheet's calculated screening, from 14% at short range to 100% at long range. Spin–orbit coupling is only in the values that name it, which are single points with any moment along the normal. Each listed charge's lowest state in the main cell was tested by our DFT code's search for lower electronic states. A charged cell is corrected to a lone defect by our own form of the dielectric-slab correction (after Komsa and others, Phys. Rev. X 4, 031044), with r²SCAN+rVV10's static polarisabilities and the far atoms' potentials.", "lab_check_and_known_error": "This kind missed its lab check for levels, sites and ionisation energies, and passed it for the type of doping. The levels were measured by tunnelling in Mo and W dichalcogenides on substrates, while these sheets are free, and are themselves uncertain by 0.1 to 0.35 eV. With spin–orbit shifts added, HSE06's one-electron levels missed 21 measured depths by 0.30 eV on average (14% of the gap, against a mark of 10%), mostly by being shallower, and ordered 87% of clearly different pairs rightly. Its charge transition levels missed 12 by 0.29 eV (15%), the screened hybrid's by 0.27 (14%), and both ordered only 55% rightly. HSE06 had the measured type of doping in 24 of 26 cases, and the site, shape or spin in 10 of 14, some of them measured on thicker crystals, and two hosts' ionisation energies missed by 3% on average. Before doubtful measurements were set aside those were 25 of 29, 10 of 15 and, for three hosts, 6%. No formation energy was checked against a measurement. In r²SCAN+rVV10, and mostly in Mo and W dichalcogenides, a cell about twice as large moved formation energies and levels by 0.02 eV on average (under 1% of the mean energy or gap), though a shallow carrier's can move by 0.2. In that functional VASP repeated 49 formation energies to 0.02 eV on average (0.7% of their mean size), and 99 levels to under 0.01 eV (0.3% of the gap). In 59 cases from across this kind, a search with three times the starts found an HSE06 state that was over 0.1 eV lower (4% of a typical gap) at 10 of 195 charges, by up to 0.85 eV, though at none in a Mo or W dichalcogenide.", "definitions": "A defect counts as named while its guests stay near their sites and no other atom leaves its own by most of a bond. Other defects of the same atoms, such as swaps, weren't searched in full. Charge transition levels are thermodynamic, between the lowest shapes and spins found at each charge, and include the weakly screened energy of charging a sheet in vacuum. Of the band gaps, only the screened hybrid's and G₀W₀'s have that energy too, so a level just beyond another method's edge (a negative depth) can be inside a free sheet's gap. The screened hybrid's depths can be a few tenths of an eV too large, as its gap is mostly wider than G₀W₀'s and lacks spin–orbit coupling. A substrate or a dielectric would narrow the gap, and make donors and acceptors shallower. A carrier spreads over the cell if its mean weight on the outer half of the atoms is over 60% of that on all. A charge that is only such a carrier isn't counted, and a method that doesn't hold a charge has no value for its levels. A defect that is positive at mid-gap acts as a donor, and one that is negative as an acceptor, while a neutral one may still be a deep trap. There two charges are given where a level lies within 0.1 eV, and a neutral defect's spread carrier counts as given up. The screening length is 2π times the in-plane polarisability. One-electron levels are Kohn–Sham eigenvalues above that method's valence band, aligned by the far atoms with no charge correction. They're among the ten bands on either side of the last filled one, less those that spread over the cell. Without spin or spin–orbit coupling each holds two electrons. HSE06's solid reservoirs have r²SCAN+rVV10's cells, which are scaled to its own minimum unless they hold layers, chains or molecules. In a limit that is rich in one of the host's elements, the monolayer sets the other's, and no further compound is considered. A method in which the monolayer is unstable against its elements has no such limits. Heights count from the bent sheet, and nearest atoms are in Å from the defect's middle, with z along the normal. Moments are Hirshfeld's. A small v is a vacancy.", "notes": ["Zr_ad(+1) ended with another shape in rev-vdW-DF2 than it started with.", "In r²SCAN+rVV10 the level to the charge -1 lies well inside the conduction band, and isn't listed.", "At the charge -2, r²SCAN+rVV10 didn't hold a further electron at the defect."], "host_values": {"lattice_constants_Å": {"HSE06": [4.039], "r²SCAN+rVV10": [4.007], "rev-vdW-DF2": [4.049]}, "bonds_in_HSE06_Å": {"In–Se": [2.65], "In–In": [2.8]}, "band_gap_eV": {"HSE06": 2.27, "screened hybrid": 3.18, "r²SCAN+rVV10": 2.07, "rev-vdW-DF2": 1.46, "r²SCAN+rVV10 with spin–orbit coupling": 2.05, "G₀W₀ from r²SCAN, on HSE06's structure": 3.02}, "valence_band_from_the_vacuum_eV": {"HSE06": -6.43, "screened hybrid": -6.95, "r²SCAN+rVV10": -6.27, "rev-vdW-DF2": -6.16, "r²SCAN+rVV10 with spin–orbit coupling": -6.24}, "static_screening_length_in_r²SCAN+rVV10_Å": 40.1, "carriers_trapped_by_the_perfect_sheet": {"about": "In the same cells and methods, the sheet with no defect was searched for a pair of holes or of electrons that traps itself, from joined atoms and broken bonds, and in HSE06 for a single carrier, from a few distortions. A positive depth means that they are lower trapped than in the band, and a negative one that the state is metastable. No barrier to trapping was calculated, and none of this was checked against a measurement.", "states": [{"carriers": "a hole", "structure_in_HSE06": "No bond is made or broken. The largest moment is 0.09 μB, on Se.", "transition": "(+1/0)", "above_the_valence_band_eV": {"HSE06": -0.24, "screened hybrid": 0.2}}, {"carriers": "two holes", "structure_in_HSE06": "One In lies 1.09 Å outwards from a site of In, with 3 Se at 2.52 Å. One In lies 1.09 Å outwards from a site of In, with 3 Se at 2.52 Å. Those two sites are 2.80 Å apart, one above the other.", "transition": "(+2/0)", "above_the_valence_band_eV": {"HSE06": -0.41, "screened hybrid": -0.05, "r²SCAN+rVV10": -0.74}}]}, "formation_energy_eV_per_formula_unit": {"HSE06": -1.29, "r²SCAN+rVV10": -1.2, "rev-vdW-DF2": -0.89}}, "formation_energy_when_neutral_eV": {"caution": "Some of these results are doubtful; see the notes after them.", "from hcp Zr": {"HSE06": 1.63, "r²SCAN+rVV10": 1.6, "rev-vdW-DF2": 1.44}, "notes_on_the_results": {"caution": ["In HSE06 the neutral adatom has moved one of the sheet's atoms 1.9 Å off its site, so this isn't a plain adatom's value."]}}, "energy_released_as_the_free_neutral_atom_joins_the_sheet_eV": {"HSE06": 4.07, "r²SCAN+rVV10": 4.36, "rev-vdW-DF2": 4.92}, "charge_with_the_Fermi_level_at_mid_gap": {"HSE06": "0", "screened hybrid": "0", "r²SCAN+rVV10": "0", "rev-vdW-DF2": "0"}, "charges_stable_within_the_gap": {"HSE06": [2, 1, 0], "screened hybrid": [2, 1, 0]}, "charge_transition_levels": [{"transition": "(+2/+1)", "from_the_vacuum_eV": {"HSE06": -6.0, "screened hybrid": -6.14, "r²SCAN+rVV10": -6.02, "rev-vdW-DF2": -5.96, "r²SCAN+rVV10 with spin–orbit coupling": -6.01}, "above_the_valence_band_eV": {"HSE06": 0.43, "screened hybrid": 0.8, "r²SCAN+rVV10": 0.25, "rev-vdW-DF2": 0.19, "r²SCAN+rVV10 with spin–orbit coupling": 0.23}, "below_the_conduction_band_eV": {"HSE06": 1.84, "screened hybrid": 2.38, "r²SCAN+rVV10": 1.82, "rev-vdW-DF2": 1.27, "r²SCAN+rVV10 with spin–orbit coupling": 1.82}}, {"transition": "(+1/0)", "caution": "Some of these results are doubtful; see the notes after them.", "from_the_vacuum_eV": {"HSE06": -5.6, "screened hybrid": -5.62, "r²SCAN+rVV10": -5.78, "rev-vdW-DF2": -5.86, "r²SCAN+rVV10 with spin–orbit coupling": -5.78}, "above_the_valence_band_eV": {"HSE06": 0.83, "screened hybrid": 1.32, "r²SCAN+rVV10": 0.49, "rev-vdW-DF2": 0.3, "r²SCAN+rVV10 with spin–orbit coupling": 0.46}, "below_the_conduction_band_eV": {"HSE06": 1.44, "screened hybrid": 1.85, "r²SCAN+rVV10": 1.59, "rev-vdW-DF2": 1.16, "r²SCAN+rVV10 with spin–orbit coupling": 1.59}, "notes_on_the_results": {"caution": ["In HSE06 the neutral adatom has moved one of the sheet's atoms 1.9 Å off its site, so this level may join two forms."]}}], "agreement_of_the_methods": "HSE06, r²SCAN+rVV10 and rev-vdW-DF2 agree on the sign of the formation energy from the elements, and span 0.19 eV, or 12% of the largest. HSE06, screened hybrid, r²SCAN+rVV10 and rev-vdW-DF2 agree on its charge at mid-gap. From the vacuum, the 4 functionals' (+2/+1) levels span 0.18 eV, or 8% of HSE06's gap. From the vacuum, the 4 functionals' (+1/0) levels span 0.26 eV, or 11% of HSE06's gap.", "states": [{"charge": 2, "method": "HSE06", "net_spin_μB": 0, "structure": "One Zr lies 0.85 Å beyond the sheet's outer plane of atoms, in line with a site of In along the normal, with 3 Se at 2.55 Å and 1 In at 2.73 Å. Of the host's atoms, these have drawn apart: In–Se from 2.65 to 3.32 Å and In–Se from 2.65 to 3.35 Å (×2). The sheet bends by 0.2 Å across the cell.", "Bader_charges_e": ["Zr +1.66"], "one_electron_levels_in_the_gap_eV": {"HSE06": ["1.95 (×2): empty, 35% on In, 32% on Se, 32% on Zr"], "r²SCAN+rVV10 with spin–orbit coupling": ["1.54 (×4): empty", "1.84 (×2): empty", "1.89 (×2): empty"]}, "charge_correction_eV": 2.84, "nearest_atoms": ["Zr 0.00 0.00 3.34", "Se -0.01 2.50 2.84", "Se 2.15 -1.26 2.84", "Se -2.16 -1.24 2.81", "In -0.01 0.00 0.61"], "next_states_found": [{"higher_by_eV": {"HSE06": 0.09}, "net_spin_μB": 0, "structure": "One Zr lies 0.72 Å beyond the sheet's outer plane of atoms, in a hollow, with 3 Se at 2.55 Å and 3 In at 2.85 and 3.41 (×2) Å. Of the host's atoms, these have drawn apart: In–Se from 2.65 to 3.20 Å and In–Se from 2.65 to 3.33 Å (×2)."}]}, {"charge": 1, "method": "HSE06", "net_spin_μB": 1, "structure": "One Zr lies 0.66 Å beyond the sheet's outer plane of atoms, in a hollow, with 3 Se at 2.58 (×2) and 2.69 Å and 3 In at 2.81 and 3.29 (×2) Å. Of the host's atoms, these have drawn apart: In–Se from 2.65 to 3.37 Å and In–Se from 2.65 to 3.41 Å.", "largest_moments_μB": ["Zr 0.79", "Se 0.08"], "Bader_charges_e": ["Zr +1.44"], "one_electron_levels_in_the_gap_eV": {"HSE06": ["0.34: up, filled, 39% on In, 33% on Se, 27% on Zr", "0.76: up, filled, 64% on Zr, 23% on Se, 13% on In", "0.51: down, filled, 43% on In, 34% on Se, 23% on Zr"], "r²SCAN+rVV10 with spin–orbit coupling": ["0.30: filled", "0.43: filled", "0.78: filled", "1.89: empty", "1.93: empty"]}, "charge_correction_eV": 0.72, "nearest_atoms": ["Zr 0.00 0.00 3.33", "Se -0.79 -2.44 3.08", "Se 1.73 1.90 3.08", "Se -2.27 1.32 2.74", "In 1.61 -0.91 1.21", "In -2.44 -1.09 1.40", "In -0.27 2.66 1.40"], "next_states_found": [{"higher_by_eV": {"HSE06": 0.12}, "net_spin_μB": 1, "structure": "One Se lies 1.24 Å outwards and 0.56 Å sideways from a site of Se, with 1 Zr at 2.46 Å and 1 In at 2.70 Å. From it, that site's other neighbours are 2 In at 3.68 and 3.71 Å. One Zr lies 0.70 Å beyond the sheet's outer plane of atoms, in a hollow, with 3 Se at 2.46 and 2.67 (×2) Å and 3 In at 2.92 (×2) and 3.56 Å. The sheet bends by 0.2 Å across the cell."}, {"higher_by_eV": {"HSE06": 0.13}, "net_spin_μB": 1, "structure": "One In lies 0.88 Å inwards and 0.67 Å sideways from a site of In, with 1 In at 2.72 Å and 1 Zr at 2.74 Å. From it, that site's other neighbours are 3 Se at 3.42, 3.55 and 3.97 Å. One Zr lies 1.81 Å outwards and 0.14 Å sideways from a site of In, with 3 Se at 2.59 Å and 1 In at 2.74 Å."}]}, {"charge": 0, "method": "HSE06", "net_spin_μB": 0, "structure": "One Se lies 1.81 Å outwards and 0.56 Å sideways from a site of Se, with 1 Zr at 2.42 Å and 1 In at 2.81 Å. From it, that site's other neighbours are 2 In at 4.12 Å. One Zr lies 0.53 Å beyond the sheet's outer plane of atoms, with 3 Se at 2.42 and 2.76 (×2) Å and 4 In at 2.88 (×2), 3.40 and 3.67 Å. Around a taken site of Se, In–In has closed from 4.04 to 3.36 Å (×2). The sheet bends by 0.2 Å across the cell.", "Bader_charges_e": ["Se -0.84", "Zr +1.55"], "one_electron_levels_in_the_gap_eV": {"HSE06": ["0.08 (×2): filled, 65% on Se, 34% on In", "0.48: filled, 43% on Se, 42% on In, 14% on Zr", "0.65: filled, 41% on In, 30% on Se, 29% on Zr"], "r²SCAN+rVV10 with spin–orbit coupling": ["0.08 (×4): filled", "0.43 (×2): filled", "0.63 (×2): filled"]}, "nearest_atoms": ["Se 0.00 -0.86 4.40", "Zr 0.00 1.15 3.07", "In 0.00 -2.02 1.85", "In 2.03 0.55 1.10", "In -2.03 0.56 1.10", "Se 1.94 3.07 2.60", "Se -1.94 3.07 2.60", "In 0.00 4.35 1.28", "Se -2.03 -3.67 2.67", "Se 2.03 -3.67 2.67", "Se -4.09 -0.26 2.57", "Se 4.09 -0.26 2.57"], "next_states_found": [{"higher_by_eV": {"HSE06": 1.05}, "net_spin_μB": 2, "structure": "One Zr lies 0.69 Å beyond the sheet's outer plane of atoms, in a hollow, with 3 Se at 2.58 (×2) and 2.69 Å and 3 In at 2.81 and 3.31 (×2) Å. Of the host's atoms, these have drawn apart: In–Se from 2.65 to 3.39 Å and In–Se from 2.65 to 3.41 Å."}]}], "lowest_neutral_shapes_of_the_search": [{"method": "r²SCAN+rVV10, roughly, in the small cell", "above_the_lowest_eV": 0.0, "net_spin_μB": 0, "structure": "One Se lies 1.84 Å outwards and 0.64 Å sideways from a site of Se, with 1 Zr at 2.43 Å and 1 In at 2.81 Å. From it, that site's other neighbours are 2 In at 4.08 and 4.19 Å. One Zr lies 0.58 Å beyond the sheet's outer plane of atoms, with 3 Se at 2.43, 2.74 and 2.79 Å and 4 In at 2.88, 2.90, 3.32 and 3.67 Å. Around a taken site of Se, In–In has closed from 4.01 to 3.29 Å. Of the host's atoms, these have drawn together: In–In from 4.01 to 3.20 Å."}, {"method": "r²SCAN+rVV10, roughly, in the small cell", "above_the_lowest_eV": 0.48, "net_spin_μB": 0, "structure": "One Se lies 1.88 Å outwards and 0.61 Å sideways from a site of Se, with 1 Zr at 2.39 Å and 1 In at 3.06 Å. From it, that site's other neighbours are 2 In at 3.92 and 4.04 Å. One Zr lies 0.99 Å beyond the sheet's outer plane of atoms, with 3 Se at 2.39, 2.53 and 2.64 Å and 3 In at 2.97, 3.22 and 3.44 Å. Of the host's atoms, these have drawn together: In–In from 4.01 to 2.88 Å and In–In from 4.01 to 3.19 Å. Of the host's atoms, these have drawn apart: In–Se from 2.64 to 3.17 Å."}, {"method": "r²SCAN+rVV10, roughly, in the small cell", "above_the_lowest_eV": 0.65, "net_spin_μB": 0, "structure": "One Se lies 1.58 Å outwards and 0.86 Å sideways from a site of Se, with 1 Zr at 2.45 Å and 1 In at 2.81 Å. From it, that site's other neighbours are 2 In at 3.67 and 3.85 Å. One Zr lies 0.87 Å beyond the sheet's outer plane of atoms, in a hollow, with 3 Se at 2.45, 2.54 and 2.56 Å and 3 In at 3.06 (×2) and 3.33 Å. Around a taken site of Se, In–In has closed from 4.01 to 3.33 Å. Of the host's atoms, these have drawn together: In–In from 4.01 to 2.99 Å and In–In from 4.01 to 3.08 Å. Of the host's atoms, these have drawn apart: In–Se from 2.64 to 3.46 Å."}, {"method": "r²SCAN+rVV10, roughly, in the small cell", "above_the_lowest_eV": 0.75, "net_spin_μB": 0, "structure": "One Se lies 0.88 Å outwards and 0.64 Å sideways from a site of Se, with 1 Zr at 2.58 Å and 2 In at 2.70 and 2.78 Å. From it, that site's other neighbours are 1 In at 4.11 Å. One Zr lies 0.62 Å beyond the sheet's outer plane of atoms, in a hollow, with 3 Se at 2.58, 2.60 and 2.64 Å and 2 In at 2.69 and 3.29 Å. Of the host's atoms, these have drawn together: In–In from 4.01 to 3.07 Å. Of the host's atoms, these have drawn apart: In–Se from 2.64 to 3.11 Å, In–Se from 2.64 to 3.19 Å and In–Se from 2.64 to 3.86 Å. The sheet bends by 0.2 Å across the cell."}], "run_times": ["r²SCAN+rVV10 single point in our DFT code (36 atoms): 12 s on 4 vCPUs (AMD EPYC).", "r²SCAN+rVV10 rough relaxations of the search, up to eight in turn, in our DFT code, 26 runs (37 atoms): 111 to 14,893 s each on 4 vCPUs (AMD EPYC 9755).", "relaxations with a learned potential, and not DFT (37 atoms): 9 s on one shared H100.", "r²SCAN+rVV10 single point in our DFT code, 5 runs (144 to 145 atoms): 79 to 387 s each on 16 vCPUs (AMD EPYC, AMD EPYC 9755).", "r²SCAN+rVV10 relaxation in our DFT code, 15 runs (145 atoms): 331 to 6,444 s each on 16 vCPUs (AMD EPYC 9755, Intel Xeon 6975P-C, Intel Xeon Platinum 8488C).", "r²SCAN+rVV10 relaxation in our DFT code, in which at least one calculation stopped for want of memory (145 atoms): 975 s on 16 vCPUs (AMD EPYC 9755).", "r²SCAN+rVV10 relaxation in our DFT code (145 atoms): 26 s on one H100.", "HSE06 single point in our DFT code (144 atoms): 15 s on one H200.", "HSE06 relaxation in our DFT code, 12 runs (145 atoms): 17 to 37 s each on one H100.", "HSE06 search for a lower electronic state in our DFT code, 4 runs (145 atoms): 59 to 66 s each on one H100.", "r²SCAN+rVV10 search for a lower electronic state in our DFT code, 3 runs (145 atoms): 703 to 1,234 s each on 16 vCPUs (AMD EPYC 9755, Intel Xeon 6975P-C).", "screened hybrid single point in our DFT code (144 atoms): 53 s on one H200.", "screened hybrid single point with a search for a lower electronic state in our DFT code, 3 runs (145 atoms): 78 to 198 s each on one H100.", "rev-vdW-DF2 single point in our DFT code (144 atoms): 48 s on 16 vCPUs (AMD EPYC).", "rev-vdW-DF2 relaxation with a search for a lower electronic state in our DFT code, 3 runs (145 atoms): 148 to 1,369 s each on 16 vCPUs (AMD EPYC 9755, Intel Xeon 6975P-C).", "r²SCAN+rVV10 spin–orbit single point in our DFT code (144 atoms): 18 s on one H200.", "r²SCAN+rVV10 spin–orbit single point with a search for a lower electronic state in our DFT code, 3 runs (145 atoms): 30 to 57 s each on one H100.", "r²SCAN+rVV10 search for a lower electronic state in our DFT code, in which at least one calculation stopped for want of memory (145 atoms): 563 s on 16 vCPUs (AMD EPYC 9755).", "r²SCAN+rVV10 search for a lower electronic state in our DFT code (145 atoms): 26 s on one H100."]}